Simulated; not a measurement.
{"formula": "KLiPbF6", "space_group": "P-31c", "property": "relaxed structure and formation energy", "method": {"name": "r²SCAN", "program": "dft", "known_error": "On oxides and halides in our tests, it missed measured formation enthalpies by 0.07 eV per atom and volumes by 1% on average. Its competing phases and elements may have used any of our builds. Put on one zero, their energies agreed within 0.13 meV per atom in nine of ten, but about one magnetic run in fifty ended in another state."}, "notes": ["A learned potential took the relaxation's first steps, and DFT finished it. No distortion of lower symmetry was looked for, except any that an order of spins or orbitals brings, so the crystal may be unstable against one.", "The values with spin–orbit coupling rest on a further run, with no atom moved. All the others leave it out. In our tests on four compounds of Pb, formation energies lay 0.12 eV per atom below measured enthalpies on average without the coupling, and 0.03 below with it.", "The hull is built from a list of measured and predicted phases of these elements, in the same method. Most of those were relaxed by a learned potential and then loosely by DFT, which in a few left the potential's cell as it was.", "Without spin–orbit coupling, which lowers free atoms of Tl, Pb, Bi and Po, the cohesive energy is too high.", "The formation energy is relative to bcc K, bcc Li, fcc Pb and F₂ molecules.", "Our list of phases has no other structure of this formula, so none was compared.", "The gap of a halide in r²SCAN is typically 25 to 35% too narrow, by our tests."], "values": {"formation_energy_eV_per_atom": -2.613, "energy_above_hull_meV_per_atom": 16, "cohesive_energy_eV_per_atom": 3.78, "band_gap_eV": 4.45, "gap_is_direct": true, "least_direct_gap_eV": 4.45, "density_g_per_cm3": 4.15, "volume_Å3_per_atom": 16.32, "magnetic_order": "none", "formation_energy_with_spin_orbit_eV_per_atom": -2.581, "band_gap_with_spin_orbit_eV": 4.46, "least_direct_gap_with_spin_orbit_eV": 4.46, "dimensions_of_bonding": 3, "is_polar": false, "nearest_neighbours_Å": {"Li–F": 2.04, "Pb–F": 2.08, "K–F": 2.66}, "neighbours": {"K": "6 F at 2.66 Å [KF₆ octahedron, angles 82 to 98°]", "Li": "6 F at 2.04 Å [LiF₆ octahedron, angles 82 to 95°]", "Pb": "6 F at 2.08 Å [PbF₆ octahedron, angles 80 to 95°]", "F": "1 Li at 2.04 Å, 1 Pb at 2.08 Å and 1 K at 2.66 Å"}, "shortest_distances_of_other_pairs_Å": {"Li–Pb": 3.14}, "lowest_mixture_of_other_formulas": [{"formula": "K2PbF6", "space_group": "P-3m1", "share_of_atoms": 0.5, "formation_energy_eV_per_atom": -2.621, "structure_is_by_analogy": true}, {"formula": "Li2PbF6", "space_group": "P-31m", "share_of_atoms": 0.5, "formation_energy_eV_per_atom": -2.636, "structure_is_by_analogy": true}], "energy_above_that_mixture_meV_per_atom": 16}, "structure": {"cell": {"a": 5.433, "c": 11.491}, "sites": [["K", "2b", 0, 0, 0], ["Li", "2c", "1/3", "2/3", 0.25], ["Pb", "2d", "2/3", "1/3", 0.25], ["F", "12i", 0.0048, 0.3747, 0.1508]], "relaxed_in": "r²SCAN", "before_relaxation": {"source": "a calculated one from the Alexandria database", "space_group": "P-31c", "cell": {"a": 5.573, "c": 11.441}, "sites": [["K", "2b", 0, 0, 0], ["Li", "2c", "1/3", "2/3", 0.25], ["Pb", "2d", "2/3", "1/3", 0.25], ["F", "12i", 0.0026, 0.376, 0.149]]}}, "notes_on_the_results": {"notes": ["Through its 6 F, Li shares edges with 3 Pb. Through its 6 F, Pb shares edges with 3 Li. That count leaves out K.", "The relaxed crystal is itself among the listed phases, one from Alexandria.", "No moments survive from a start with parallel spins.", "The band gap is direct, at Γ."]}, "run_times": {"relaxation_and_ground_state": ["The learned potential PET-MAD, first guess at the structure, which DFT may not use (18 atoms): 16 s on 4 vCPUs (Intel Xeon).", "r²SCAN single point, 3 runs (18 atoms): from 7 s (48 k-points, spin-polarised) to 19 s (196 k-points) on 4 vCPUs (Intel Xeon), summing to 36 s.", "r²SCAN relaxation (18 atoms, 48 k-points, 6 steps): 18 s on 4 vCPUs (Intel Xeon 6975P-C).", "r²SCAN single point with band energies, 2 runs (18 atoms, 48 k-points): 10 s (bands at 35 k-points) and 13 s (bands at 15 k-points) on 4 vCPUs (Intel Xeon).", "r²SCAN+SOC single point with band energies (18 atoms, 32 k-points, bands at 8 k-points): 27 s on 4 vCPUs (Intel Xeon 6975P-C).", "Together these used 8.0 vCPU-minutes."]}}